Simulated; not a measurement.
{"formula": "SnO", "space_group": "Cmce", "property": "spin–orbit splittings at the band edges", "method": {"name": "r²SCAN with spin–orbit coupling", "program": "dft", "known_error": "In our tests on 11 semiconductors with no atom heavier than tellurium, r²SCAN's split-off energies were typically 5% under the measured ones (in Carrier and Wei, arXiv:cond-mat/0403409), while its gaps are usually too narrow, and its spin splittings have had only one test against measurement (Sakano et al., arXiv:1205.3005)."}, "notes": ["The bands, and so the gap, were made self-consistent with spin–orbit coupling, with no atom moved.", "The crystal has an inversion, which with time reversal keeps every level twofold, so no band's spins are split.", "Coordinates of k are in the reciprocal axes of the conventional cell.", "The remaining notes are on the crystal's structure and ground state.", "The gap in r²SCAN+rVV10 is typically 20 to 30% too narrow, by our tests."], "caution": "The crystal's structure or ground state is in some doubt; see the notes after the results.", "values": {"r²SCAN_gap_without_the_coupling_eV": 1.67, "r²SCAN_gap_with_the_coupling_eV": 1.66, "valence_top_at": "Γ", "conduction_bottom_at": "near k = (0.38, 0.39, 0)", "valence_spin_splitting_meV": 0, "valence_spin_splitting_coefficient_α_eV_Å": 0, "conduction_spin_splitting_meV": 0, "conduction_spin_splitting_coefficient_α_eV_Å": 0}, "measured": ["Measured on SnO (P4/nmm): band gap 0.7 eV (indirect, optical absorption).", "Measured on SnO (P4/nmm): band gap 0.7 eV (indirect, approximate)."], "structure": {"cell": {"a": 4.508, "b": 5.163, "c": 12.143}, "sites": [["Sn", "8f", 0, 0.1799, 0.1142], ["O", "8f", 0, 0.2209, 0.9392]], "relaxed_in": "r²SCAN+rVV10", "starting_structure": "a calculated one from the Materials Project"}, "ground_state": {"method": "r²SCAN+rVV10", "program": "dft", "energy_above_hull_meV_per_atom": 191, "magnetic_order": "none"}, "notes_on_the_results": {"notes": ["Without the coupling, neither edge is a threefold level that lies clear of the other bands, so no split-off energy is given.", "The remaining notes are on the crystal's structure and ground state.", "The crystal's relaxation began in space group Cmc2_1 with 8 atoms in the primitive cell, and ended within 0.03 Å of the higher symmetry of space group Cmce.", "Another structure of this formula, a measured one (COD 1100021) in space group P4/nmm, lies 152 meV per atom below the crystal."]}, "run_times": {"this_property": ["r²SCAN single point, 2 runs (8 atoms): 4 s (72 k-points) and 11 s (256 k-points) on 4 vCPUs.", "r²SCAN single point with band energies, 3 runs (8 atoms, 72 k-points): from 11 s (bands at 17 k-points) to 15 s (bands at 53 k-points) on 4 vCPUs (Intel Xeon), summing to 40 s.", "r²SCAN+SOC single point with band energies (8 atoms, 72 k-points, with a search for the band edges): 85 s on 16 vCPUs (AMD EPYC).", "Together these used 26 vCPU-minutes."]}}